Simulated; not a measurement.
{"formula": "Tl4Mg3Cl10", "space_group": "I4/mmm", "property": "orbital make-up of the electronic states", "method": {"name": "r²SCAN+rVV10, with Löwdin's projections of the states", "program": "our DFT code", "known_error": "In our tests on 61 crystals, our DFT code and VASP agreed within 0.05 eV on a centre and 1 point on a share nine times in ten, but another choice of orbitals often changes a share by 10 to 60% of itself, and typically moves a centre by 0.1 eV, or by 0.3 for an early metal's d and 0.7 for a metal's p."}, "notes": ["Our DFT code projects the states on free atoms' orbitals, made orthogonal by Löwdin's method, and our own script averages over energy, so counts and shares are approximate.", "A shell's centre is the mean energy of the middle 80% of its filled states, over all its element's atoms, and its marks are the means around their 10% and 90% points. Its count includes its share of the bonds, so a formally empty shell has one too.", "Energies are from the valence-band top, and states are counted down to −17 eV. A shell may have gaps between its marks, so its centre is a mean and needn't be a level. Weight in a distant band can pull a mark far out, and the centre too.", "The shares of the highest filled and the lowest empty state are means over any states that are degenerate with them. Those within 0.3 eV can differ, since a flatter band nearby can outweigh that state.", "The rest of the states lies in shells that aren't named, such as most elements' outer s, or in no orbital, as between the atoms. Most metals' empty p shells aren't projected on, so their neighbours' counts and shares take in part of that weight.", "These states are calculated without spin–orbit coupling, which would split Tl 6p.", "The remaining notes are on the crystal's structure and ground state.", "Without spin–orbit coupling, the gap in r²SCAN+rVV10 of a halide of Tl or Pb is typically about 10% too narrow.", "With spin–orbit coupling a gap in r²SCAN+rVV10 is usually too narrow, so it needn't be nearer the real one than the gap without."], "values": {"filled_shells": {"Tl 6s": {"electrons_per_atom": 2.0, "centre_eV": -2.68, "lower_mark_eV": -4.1, "upper_mark_eV": -0.3}, "Tl 6p": {"electrons_per_atom": 0.7, "centre_eV": null, "lower_mark_eV": null, "upper_mark_eV": -1.0}, "Cl 3p": {"electrons_per_atom": 5.6, "centre_eV": -1.63, "lower_mark_eV": -3.6, "upper_mark_eV": -0.5}}, "shares_within_0.3_eV_of_the_valence_band_top_percent": {"Cl 3p": 76, "Tl 6s": 23, "Tl 6p": 1, "the rest": 1}, "shares_within_0.3_eV_of_the_conduction_band_bottom_percent": {"Tl 6p": 84, "Cl 3p": 4, "Tl 6s": 1, "the rest": 11}, "shares_of_the_highest_filled_state_percent": {"Cl 3p": 66, "Tl 6s": 33, "the rest": 1}, "shares_of_the_lowest_empty_state_percent": {"Tl 6p": 87, "Cl 3p": 2, "the rest": 11}}, "structure": {"cell": {"a": 4.93, "c": 35.468}, "sites": [["Tl", "4e", 0, 0, 0.2987], ["Tl", "4e", 0, 0, 0.4316], ["Mg", "2a", 0, 0, 0], ["Mg", "4e", 0, 0, 0.141], ["Cl", "4c", 0, 0.5, 0], ["Cl", "4e", 0, 0, 0.0698], ["Cl", "4e", 0, 0, 0.21], ["Cl", "8g", 0, 0.5, 0.138]], "relaxed_in": "r²SCAN+rVV10", "starting_structure": "a calculated one from the Alexandria database"}, "ground_state": {"method": "r²SCAN+rVV10", "program": "our DFT code", "energy_above_hull_meV_per_atom": 14, "magnetic_order": "none"}, "notes_on_the_results": {"notes": ["Part of Tl 6p lies far down, among the s bands, which pull its lower mark down to −14.1 eV, and can pull its centre too, which comes out at −4.53 eV, so neither is given as a value."]}, "run_times": {"this_property": ["Our DFT code, r²SCAN+rVV10 single point with density of states (17 atoms, 5×5×5 k-mesh, 12×12×12 k-mesh for the density of states): 96 s on 16 vCPUs (Intel Xeon)."]}}